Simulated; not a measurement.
{"formula": "Cs2HAsO4·2H2O", "space_group": "P2_1/c", "property": "infrared spectrum", "method": {"name": "r²SCAN, from the harmonic vibrations at Γ and the Born charges", "program": "dft", "known_error": "In our tests of r²SCAN on 200 measured infrared and Raman lines of 41 crystals, half of the frequencies were within 1.6% and nine in ten within 7%, soft ones worst, but no intensity was compared with a measurement."}, "notes": ["By symmetry, the optical modes are 42Ag + 42Bg, seen in Raman spectra alone; and 41Au + 40Bu, seen in infrared spectra alone.", "Only a few kinds of bond are examined in naming a mode's motion, so it may also stretch others.", "The lines are at their harmonic, transverse frequencies. Stability away from Γ wasn't calculated. Intensities are areas, averaged over directions and for a mole of the formula as it's written. A relative one has the largest as 100, and is null where symmetry forbids the line. Brackets give the direction of the field that is absorbed. Only the main shares of the kinetic energy are given.", "The remaining notes are on the crystal's structure and ground state.", "The gap in r²SCAN is typically 20 to 30% too narrow, by our tests."], "caution": "Some of these results are doubtful; see the notes after them.", "values": {"infrared_active_lines": 81, "strongest_line_cm-1": 2691, "its_intensity_km_per_mol": 2835, "total_intensity_km_per_mol": 14060, "highest_polar_longitudinal_frequency_cm-1": 3425, "lines": [{"frequency_cm-1": 24, "symmetry": "Ag", "relative_intensity": null, "raman_active": true, "kinetic_energy": "Cs 55%, O 26%, As 18%"}, {"frequency_cm-1": 26, "symmetry": "Ag", "relative_intensity": null, "raman_active": true, "kinetic_energy": "Cs 82%, O 16%"}, {"frequency_cm-1": 35, "symmetry": "Au (∥ b)", "relative_intensity": 0, "raman_active": false, "kinetic_energy": "Cs 79%, O 17%"}, {"frequency_cm-1": 37, "symmetry": "Bg", "relative_intensity": null, "raman_active": true, "kinetic_energy": "Cs 83%"}, {"frequency_cm-1": 38, "symmetry": "Au (∥ b)", "relative_intensity": 0, "raman_active": false, "kinetic_energy": "Cs 85%"}, {"frequency_cm-1": 41, "symmetry": "Ag", "relative_intensity": null, "raman_active": true, "kinetic_energy": "Cs 89%"}, {"frequency_cm-1": 41, "symmetry": "Bu (⊥ b)", "relative_intensity": 0, "raman_active": false, "kinetic_energy": "Cs 77%, O 16%"}, {"frequency_cm-1": 44, "symmetry": "Bg", "relative_intensity": null, "raman_active": true, "kinetic_energy": "Cs 77%"}, {"frequency_cm-1": 46, "symmetry": "Ag", "relative_intensity": null, "raman_active": true, "kinetic_energy": "Cs 33%, O 33%, As 32%", "motion": "shifts HAsO₄ groups"}, {"frequency_cm-1": 47, "symmetry": "Bg", "relative_intensity": null, "raman_active": true, "kinetic_energy": "Cs 85%"}, {"frequency_cm-1": 49, "symmetry": "Au (∥ b)", "relative_intensity": 0, "raman_active": false, "kinetic_energy": "Cs 82%"}, {"frequency_cm-1": 50, "symmetry": "Bu (⊥ b)", "relative_intensity": 0, "raman_active": false, "kinetic_energy": "Cs 74%"}, {"frequency_cm-1": 51, "symmetry": "Bg", "relative_intensity": null, "raman_active": true, "kinetic_energy": "Cs 95%"}, {"frequency_cm-1": 53, "symmetry": "Ag", "relative_intensity": null, "raman_active": true, "kinetic_energy": "Cs 87%"}, {"frequency_cm-1": 54, "symmetry": "Bu (⊥ b)", "relative_intensity": 0, "raman_active": false, "kinetic_energy": "Cs 91%"}, {"frequency_cm-1": 56, "symmetry": "Bu (⊥ b)", "relative_intensity": 0, "raman_active": false, "kinetic_energy": "Cs 66%, O 21%"}, {"frequency_cm-1": 56, "symmetry": "Ag", "relative_intensity": null, "raman_active": true, "kinetic_energy": "Cs 91%"}, {"frequency_cm-1": 58, "symmetry": "Bg", "relative_intensity": null, "raman_active": true, "kinetic_energy": "Cs 61%, O 31%"}, {"frequency_cm-1": 60, "symmetry": "Ag", "relative_intensity": null, "raman_active": true, "kinetic_energy": "Cs 85%"}, {"frequency_cm-1": 60, "symmetry": "Au (∥ b)", "relative_intensity": 0, "raman_active": false, "kinetic_energy": "Cs 64%, O 26%"}, {"frequency_cm-1": 62, "symmetry": "Bg", "relative_intensity": null, "raman_active": true, "kinetic_energy": "Cs 81%"}, {"frequency_cm-1": 63, "symmetry": "Bu (⊥ b)", "relative_intensity": 0, "raman_active": false, "kinetic_energy": "Cs 89%"}, {"frequency_cm-1": 65, "symmetry": "Au (∥ b)", "relative_intensity": 0, "raman_active": false, "kinetic_energy": "Cs 95%"}, {"frequency_cm-1": 73, "symmetry": "Au (∥ b)", "relative_intensity": 0, "raman_active": false, "kinetic_energy": "O 66%, Cs 18%"}, {"frequency_cm-1": 78, "symmetry": "Bg", "relative_intensity": null, "raman_active": true, "kinetic_energy": "O 44%, As 31%, Cs 24%"}, {"frequency_cm-1": 81, "symmetry": "Au (∥ b)", "relative_intensity": 2, "raman_active": false, "kinetic_energy": "Cs 36%, O 32%, As 32%", "motion": "shifts HAsO₄ groups"}, {"frequency_cm-1": 81, "symmetry": "Bu (⊥ b)", "relative_intensity": 0, "raman_active": false, "kinetic_energy": "O 74%, Cs 20%", "motion": "turns HAsO₄ groups"}, {"frequency_cm-1": 82, "symmetry": "Ag", "relative_intensity": null, "raman_active": true, "kinetic_energy": "O 55%, As 37%", "motion": "shifts HAsO₄ groups"}, {"frequency_cm-1": 84, "symmetry": "Bg", "relative_intensity": null, "raman_active": true, "kinetic_energy": "O 64%, Cs 30%", "motion": "turns HAsO₄ groups"}, {"frequency_cm-1": 86, "symmetry": "Ag", "relative_intensity": null, "raman_active": true, "kinetic_energy": "O 79%", "motion": "turns HAsO₄ groups"}, {"frequency_cm-1": 88, "symmetry": "Bu (⊥ b)", "relative_intensity": 0, "raman_active": false, "kinetic_energy": "O 54%, As 43%", "motion": "shifts HAsO₄ groups"}, {"frequency_cm-1": 91, "symmetry": "Au (∥ b)", "relative_intensity": 0, "raman_active": false, "kinetic_energy": "Cs 51%, O 37%"}, {"frequency_cm-1": 95, "symmetry": "Bu (⊥ b)", "relative_intensity": 2, "raman_active": false, "kinetic_energy": "O 48%, Cs 33%, As 18%"}, {"frequency_cm-1": 96, "symmetry": "Bg", "relative_intensity": null, "raman_active": true, "kinetic_energy": "O 74%", "motion": "turns HAsO₄ groups"}, {"frequency_cm-1": 98, "symmetry": "Bg", "relative_intensity": null, "raman_active": true, "kinetic_energy": "O 53%, As 29%, Cs 17%", "motion": "shifts HAsO₄ groups"}, {"frequency_cm-1": 100, "symmetry": "Au (∥ b)", "relative_intensity": 0, "raman_active": false, "kinetic_energy": "O 57%, As 26%, Cs 16%"}, {"frequency_cm-1": 105, "symmetry": "Ag", "relative_intensity": null, "raman_active": true, "kinetic_energy": "Cs 36%, O 32%, As 31%"}, {"frequency_cm-1": 106, "symmetry": "Bg", "relative_intensity": null, "raman_active": true, "kinetic_energy": "O 46%, As 33%, Cs 20%"}, {"frequency_cm-1": 114, "symmetry": "Au (∥ b)", "relative_intensity": 0, "raman_active": false, "kinetic_energy": "O 91%", "motion": "turns HAsO₄ groups"}, {"frequency_cm-1": 117, "symmetry": "Ag", "relative_intensity": null, "raman_active": true, "kinetic_energy": "O 91%", "motion": "shifts H₂O groups"}, {"frequency_cm-1": 121, "symmetry": "Bg", "relative_intensity": null, "raman_active": true, "kinetic_energy": "O 93%", "motion": "shifts H₂O groups"}, {"frequency_cm-1": 122, "symmetry": "Bu (⊥ b)", "relative_intensity": 2, "raman_active": false, "kinetic_energy": "O 88%", "motion": "shifts H₂O groups"}, {"frequency_cm-1": 122, "symmetry": "Au (∥ b)", "relative_intensity": 0, "raman_active": false, "kinetic_energy": "O 94%", "motion": "shifts H₂O groups"}, {"frequency_cm-1": 123, "symmetry": "Bu (⊥ b)", "relative_intensity": 0, "raman_active": false, "kinetic_energy": "O 81%", "motion": "turns HAsO₄ groups"}, {"frequency_cm-1": 128, "symmetry": "Ag", "relative_intensity": null, "raman_active": true, "kinetic_energy": "O 89%"}, {"frequency_cm-1": 137, "symmetry": "Ag", "relative_intensity": null, "raman_active": true, "kinetic_energy": "O 90%", "motion": "shifts H₂O groups"}, {"frequency_cm-1": 137, "symmetry": "Bu (⊥ b)", "relative_intensity": 0, "raman_active": false, "kinetic_energy": "O 90%", "motion": "shifts H₂O groups"}, {"frequency_cm-1": 140, "symmetry": "Au (∥ b)", "relative_intensity": 0, "raman_active": false, "kinetic_energy": "O 95%", "motion": "shifts H₂O groups"}, {"frequency_cm-1": 143, "symmetry": "Ag", "relative_intensity": null, "raman_active": true, "kinetic_energy": "O 91%", "motion": "shifts H₂O groups"}, {"frequency_cm-1": 143, "symmetry": "Bg", "relative_intensity": null, "raman_active": true, "kinetic_energy": "O 94%", "motion": "shifts H₂O groups"}, {"frequency_cm-1": 160, "symmetry": "Bu (⊥ b)", "relative_intensity": 0, "raman_active": false, "kinetic_energy": "O 92%"}, {"frequency_cm-1": 164, "symmetry": "Bg", "relative_intensity": null, "raman_active": true, "kinetic_energy": "O 76%", "motion": "shifts H₂O groups"}, {"frequency_cm-1": 171, "symmetry": "Au (∥ b)", "relative_intensity": 0, "raman_active": false, "kinetic_energy": "O 71%, As 21%"}, {"frequency_cm-1": 181, "symmetry": "Bg", "relative_intensity": null, "raman_active": true, "kinetic_energy": "O 90%", "motion": "shifts H₂O groups"}, {"frequency_cm-1": 194, "symmetry": "Au (∥ b)", "relative_intensity": 1, "raman_active": false, "kinetic_energy": "O 89%", "motion": "shifts H₂O groups"}, {"frequency_cm-1": 200, "symmetry": "Ag", "relative_intensity": null, "raman_active": true, "kinetic_energy": "O 85%", "motion": "shifts H₂O groups"}, {"frequency_cm-1": 202, "symmetry": "Bu (⊥ b)", "relative_intensity": 0, "raman_active": false, "kinetic_energy": "O 80%", "motion": "shifts H₂O groups"}, {"frequency_cm-1": 205, "symmetry": "Au (∥ b)", "relative_intensity": 0, "raman_active": false, "kinetic_energy": "O 84%", "motion": "shifts H₂O groups"}, {"frequency_cm-1": 206, "symmetry": "Bg", "relative_intensity": null, "raman_active": true, "kinetic_energy": "O 80%", "motion": "shifts H₂O groups"}, {"frequency_cm-1": 213, "symmetry": "Ag", "relative_intensity": null, "raman_active": true, "kinetic_energy": "O 92%", "motion": "shifts H₂O groups"}, {"frequency_cm-1": 213, "symmetry": "Bu (⊥ b)", "relative_intensity": 0, "raman_active": false, "kinetic_energy": "O 87%", "motion": "shifts H₂O groups"}, {"frequency_cm-1": 219, "symmetry": "Bu (⊥ b)", "relative_intensity": 0, "raman_active": false, "kinetic_energy": "O 90%", "motion": "shifts H₂O groups"}, {"frequency_cm-1": 222, "symmetry": "Au (∥ b)", "relative_intensity": 0, "raman_active": false, "kinetic_energy": "O 86%", "motion": "shifts H₂O groups"}, {"frequency_cm-1": 224, "symmetry": "Ag", "relative_intensity": null, "raman_active": true, "kinetic_energy": "O 84%", "motion": "shifts H₂O groups"}, {"frequency_cm-1": 226, "symmetry": "Bg", "relative_intensity": null, "raman_active": true, "kinetic_energy": "O 82%", "motion": "shifts H₂O groups"}, {"frequency_cm-1": 234, "symmetry": "Ag", "relative_intensity": null, "raman_active": true, "kinetic_energy": "O 85%"}, {"frequency_cm-1": 241, "symmetry": "Bu (⊥ b)", "relative_intensity": 1, "raman_active": false, "kinetic_energy": "O 89%"}, {"frequency_cm-1": 242, "symmetry": "Au (∥ b)", "relative_intensity": 0, "raman_active": false, "kinetic_energy": "O 82%"}, {"frequency_cm-1": 263, "symmetry": "Bg", "relative_intensity": null, "raman_active": true, "kinetic_energy": "O 84%"}, {"frequency_cm-1": 282, "symmetry": "Bg", "relative_intensity": null, "raman_active": true, "kinetic_energy": "O 96%", "motion": "bends HAsO₄ groups"}, {"frequency_cm-1": 283, "symmetry": "Au (∥ b)", "relative_intensity": 0, "raman_active": false, "kinetic_energy": "O 97%", "motion": "bends HAsO₄ groups"}, {"frequency_cm-1": 287, "symmetry": "Ag", "relative_intensity": null, "raman_active": true, "kinetic_energy": "O 95%", "motion": "bends HAsO₄ groups"}, {"frequency_cm-1": 296, "symmetry": "Bu (⊥ b)", "relative_intensity": 1, "raman_active": false, "kinetic_energy": "O 91%", "motion": "bends HAsO₄ groups"}, {"frequency_cm-1": 320, "symmetry": "Bg", "relative_intensity": null, "raman_active": true, "kinetic_energy": "O 94%", "motion": "bends HAsO₄ groups"}, {"frequency_cm-1": 328, "symmetry": "Au (∥ b)", "relative_intensity": 1, "raman_active": false, "kinetic_energy": "O 83%", "motion": "bends HAsO₄ groups"}, {"frequency_cm-1": 344, "symmetry": "Bu (⊥ b)", "relative_intensity": 8, "raman_active": false, "kinetic_energy": "O 79%, As 19%", "motion": "bends HAsO₄ groups"}, {"frequency_cm-1": 349, "symmetry": "Ag", "relative_intensity": null, "raman_active": true, "kinetic_energy": "O 84%", "motion": "bends HAsO₄ groups"}, {"frequency_cm-1": 361, "symmetry": "Bu (⊥ b)", "relative_intensity": 2, "raman_active": false, "kinetic_energy": "O 75%, As 20%", "motion": "bends HAsO₄ groups"}, {"frequency_cm-1": 365, "symmetry": "Ag", "relative_intensity": null, "raman_active": true, "kinetic_energy": "O 76%, As 19%", "motion": "bends HAsO₄ groups"}, {"frequency_cm-1": 371, "symmetry": "Au (∥ b)", "relative_intensity": 2, "raman_active": false, "kinetic_energy": "O 81%, As 18%", "motion": "bends HAsO₄ groups"}, {"frequency_cm-1": 376, "symmetry": "Ag", "relative_intensity": null, "raman_active": true, "kinetic_energy": "O 81%, As 18%", "motion": "bends HAsO₄ groups"}, {"frequency_cm-1": 381, "symmetry": "Au (∥ b)", "relative_intensity": 3, "raman_active": false, "kinetic_energy": "O 83%", "motion": "bends HAsO₄ groups"}, {"frequency_cm-1": 381, "symmetry": "Bg", "relative_intensity": null, "raman_active": true, "kinetic_energy": "O 82%, As 17%", "motion": "bends HAsO₄ groups"}, {"frequency_cm-1": 384, "symmetry": "Bu (⊥ b)", "relative_intensity": 2, "raman_active": false, "kinetic_energy": "O 85%", "motion": "bends HAsO₄ groups"}, {"frequency_cm-1": 386, "symmetry": "Bg", "relative_intensity": null, "raman_active": true, "kinetic_energy": "O 81%, As 17%", "motion": "bends HAsO₄ groups"}, {"frequency_cm-1": 405, "symmetry": "Ag", "relative_intensity": null, "raman_active": true, "kinetic_energy": "O 90%", "motion": "bends HAsO₄ groups"}, {"frequency_cm-1": 407, "symmetry": "Bu (⊥ b)", "relative_intensity": 2, "raman_active": false, "kinetic_energy": "O 91%", "motion": "bends HAsO₄ groups"}, {"frequency_cm-1": 436, "symmetry": "Au (∥ b)", "relative_intensity": 0, "raman_active": false, "kinetic_energy": "O 84%", "motion": "bends HAsO₄ groups"}, {"frequency_cm-1": 440, "symmetry": "Bg", "relative_intensity": null, "raman_active": true, "kinetic_energy": "O 83%", "motion": "bends HAsO₄ groups"}, {"frequency_cm-1": 690, "symmetry": "Au (∥ b)", "relative_intensity": 2, "raman_active": false, "kinetic_energy": "O 53%, H 37%", "motion": "stretches As–O"}, {"frequency_cm-1": 691, "symmetry": "Bu (⊥ b)", "relative_intensity": 0, "raman_active": false, "kinetic_energy": "O 50%, H 40%", "motion": "stretches As–O"}, {"frequency_cm-1": 695, "symmetry": "Ag", "relative_intensity": null, "raman_active": true, "kinetic_energy": "O 78%, As 17%", "motion": "stretches As–O"}, {"frequency_cm-1": 697, "symmetry": "Bg", "relative_intensity": null, "raman_active": true, "kinetic_energy": "O 77%", "motion": "stretches As–O"}, {"frequency_cm-1": 702, "symmetry": "Au (∥ b)", "relative_intensity": 2, "raman_active": false, "kinetic_energy": "H 60%, O 34%", "motion": "turns H₂O groups"}, {"frequency_cm-1": 702, "symmetry": "Bu (⊥ b)", "relative_intensity": 12, "raman_active": false, "kinetic_energy": "H 55%, O 36%"}, {"frequency_cm-1": 706, "symmetry": "Ag", "relative_intensity": null, "raman_active": true, "kinetic_energy": "H 96%", "motion": "turns H₂O groups"}, {"frequency_cm-1": 707, "symmetry": "Bg", "relative_intensity": null, "raman_active": true, "kinetic_energy": "H 96%", "motion": "turns H₂O groups"}, {"frequency_cm-1": 715, "symmetry": "Ag", "relative_intensity": null, "raman_active": true, "kinetic_energy": "H 80%, O 16%", "motion": "turns H₂O groups"}, {"frequency_cm-1": 716, "symmetry": "Bg", "relative_intensity": null, "raman_active": true, "kinetic_energy": "H 78%, O 18%", "motion": "turns H₂O groups"}, {"frequency_cm-1": 727, "symmetry": "Au (∥ b)", "relative_intensity": 2, "raman_active": false, "kinetic_energy": "H 87%", "motion": "turns H₂O groups"}, {"frequency_cm-1": 728, "symmetry": "Bu (⊥ b)", "relative_intensity": 13, "raman_active": false, "kinetic_energy": "H 92%", "motion": "turns H₂O groups"}, {"frequency_cm-1": 741, "symmetry": "Au (∥ b)", "relative_intensity": 5, "raman_active": false, "kinetic_energy": "H 85%", "motion": "turns H₂O groups"}, {"frequency_cm-1": 746, "symmetry": "Bu (⊥ b)", "relative_intensity": 2, "raman_active": false, "kinetic_energy": "H 90%", "motion": "turns H₂O groups"}, {"frequency_cm-1": 748, "symmetry": "Ag", "relative_intensity": null, "raman_active": true, "kinetic_energy": "H 95%", "motion": "turns H₂O groups"}, {"frequency_cm-1": 751, "symmetry": "Bg", "relative_intensity": null, "raman_active": true, "kinetic_energy": "H 94%", "motion": "turns H₂O groups"}, {"frequency_cm-1": 774, "symmetry": "Bg", "relative_intensity": null, "raman_active": true, "kinetic_energy": "H 67%, O 29%", "motion": "turns H₂O groups"}, {"frequency_cm-1": 780, "symmetry": "Ag", "relative_intensity": null, "raman_active": true, "kinetic_energy": "H 66%, O 31%", "motion": "turns H₂O groups"}, {"frequency_cm-1": 784, "symmetry": "Au (∥ b)", "relative_intensity": 0, "raman_active": false, "kinetic_energy": "H 75%, O 22%", "motion": "turns H₂O groups"}, {"frequency_cm-1": 787, "symmetry": "Bu (⊥ b)", "relative_intensity": 0, "raman_active": false, "kinetic_energy": "H 80%, O 18%", "motion": "turns H₂O groups"}, {"frequency_cm-1": 796, "symmetry": "Au (∥ b)", "relative_intensity": 8, "raman_active": false, "kinetic_energy": "H 91%", "motion": "turns H₂O groups"}, {"frequency_cm-1": 803, "symmetry": "Bu (⊥ b)", "relative_intensity": 4, "raman_active": false, "kinetic_energy": "H 53%, O 41%"}, {"frequency_cm-1": 804, "symmetry": "Bg", "relative_intensity": null, "raman_active": true, "kinetic_energy": "H 81%", "motion": "turns H₂O groups"}, {"frequency_cm-1": 805, "symmetry": "Ag", "relative_intensity": null, "raman_active": true, "kinetic_energy": "H 75%, O 20%", "motion": "turns H₂O groups"}, {"frequency_cm-1": 808, "symmetry": "Bu (⊥ b)", "relative_intensity": 4, "raman_active": false, "kinetic_energy": "H 53%, O 40%"}, {"frequency_cm-1": 808, "symmetry": "Ag", "relative_intensity": null, "raman_active": true, "kinetic_energy": "H 81%, O 18%", "motion": "turns H₂O groups"}, {"frequency_cm-1": 808, "symmetry": "Au (∥ b)", "relative_intensity": 0, "raman_active": false, "kinetic_energy": "H 78%, O 16%", "motion": "turns H₂O groups"}, {"frequency_cm-1": 808, "symmetry": "Bg", "relative_intensity": null, "raman_active": true, "kinetic_energy": "H 94%", "motion": "turns H₂O groups"}, {"frequency_cm-1": 811, "symmetry": "Ag", "relative_intensity": null, "raman_active": true, "kinetic_energy": "O 62%, H 28%", "motion": "stretches As–O"}, {"frequency_cm-1": 816, "symmetry": "Bu (⊥ b)", "relative_intensity": 1, "raman_active": false, "kinetic_energy": "H 65%, O 34%", "motion": "turns H₂O groups"}, {"frequency_cm-1": 836, "symmetry": "Au (∥ b)", "relative_intensity": 1, "raman_active": false, "kinetic_energy": "O 85%", "motion": "stretches As–O"}, {"frequency_cm-1": 840, "symmetry": "Bg", "relative_intensity": null, "raman_active": true, "kinetic_energy": "O 80%", "motion": "stretches As–O"}, {"frequency_cm-1": 850, "symmetry": "Au (∥ b)", "relative_intensity": 9, "raman_active": false, "kinetic_energy": "O 54%, H 37%", "motion": "stretches As–O"}, {"frequency_cm-1": 860, "symmetry": "Ag", "relative_intensity": null, "raman_active": true, "kinetic_energy": "O 55%, H 33%", "motion": "stretches As–O antisymmetrically"}, {"frequency_cm-1": 861, "symmetry": "Bg", "relative_intensity": null, "raman_active": true, "kinetic_energy": "O 61%, H 25%", "motion": "stretches As–O antisymmetrically"}, {"frequency_cm-1": 862, "symmetry": "Ag", "relative_intensity": null, "raman_active": true, "kinetic_energy": "O 63%, H 23%", "motion": "stretches As–O antisymmetrically"}, {"frequency_cm-1": 866, "symmetry": "Bg", "relative_intensity": null, "raman_active": true, "kinetic_energy": "O 53%, H 33%", "motion": "stretches As–O antisymmetrically"}, {"frequency_cm-1": 866, "symmetry": "Bu (⊥ b)", "relative_intensity": 22, "raman_active": false, "kinetic_energy": "O 59%, H 27%", "motion": "stretches As–O antisymmetrically"}, {"frequency_cm-1": 868, "symmetry": "Au (∥ b)", "relative_intensity": 0, "raman_active": false, "kinetic_energy": "O 55%, H 31%", "motion": "stretches As–O antisymmetrically"}, {"frequency_cm-1": 870, "symmetry": "Bu (⊥ b)", "relative_intensity": 2, "raman_active": false, "kinetic_energy": "O 58%, H 29%", "motion": "stretches As–O"}, {"frequency_cm-1": 973, "symmetry": "Ag", "relative_intensity": null, "raman_active": true, "kinetic_energy": "H 98%", "motion": "bends HAsO₄ groups"}, {"frequency_cm-1": 973, "symmetry": "Bu (⊥ b)", "relative_intensity": 2, "raman_active": false, "kinetic_energy": "H 98%", "motion": "bends HAsO₄ groups"}, {"frequency_cm-1": 978, "symmetry": "Au (∥ b)", "relative_intensity": 3, "raman_active": false, "kinetic_energy": "H 97%", "motion": "bends HAsO₄ groups"}, {"frequency_cm-1": 984, "symmetry": "Bg", "relative_intensity": null, "raman_active": true, "kinetic_energy": "H 94%", "motion": "bends HAsO₄ groups"}, {"frequency_cm-1": 1276, "symmetry": "Ag", "relative_intensity": null, "raman_active": true, "kinetic_energy": "H 95%", "motion": "bends HAsO₄ groups"}, {"frequency_cm-1": 1276, "symmetry": "Bu (⊥ b)", "relative_intensity": 4, "raman_active": false, "kinetic_energy": "H 95%", "motion": "bends HAsO₄ groups"}, {"frequency_cm-1": 1280, "symmetry": "Au (∥ b)", "relative_intensity": 2, "raman_active": false, "kinetic_energy": "H 96%", "motion": "bends HAsO₄ groups"}, {"frequency_cm-1": 1282, "symmetry": "Bg", "relative_intensity": null, "raman_active": true, "kinetic_energy": "H 95%", "motion": "bends HAsO₄ groups"}, {"frequency_cm-1": 1671, "symmetry": "Au (∥ b)", "relative_intensity": 0, "raman_active": false, "kinetic_energy": "H 95%", "motion": "bends H₂O groups"}, {"frequency_cm-1": 1671, "symmetry": "Bu (⊥ b)", "relative_intensity": 0, "raman_active": false, "kinetic_energy": "H 95%", "motion": "bends H₂O groups"}, {"frequency_cm-1": 1674, "symmetry": "Ag", "relative_intensity": null, "raman_active": true, "kinetic_energy": "H 95%", "motion": "bends H₂O groups"}, {"frequency_cm-1": 1674, "symmetry": "Bg", "relative_intensity": null, "raman_active": true, "kinetic_energy": "H 95%", "motion": "bends H₂O groups"}, {"frequency_cm-1": 1684, "symmetry": "Au (∥ b)", "relative_intensity": 2, "raman_active": false, "kinetic_energy": "H 95%", "motion": "bends H₂O groups"}, {"frequency_cm-1": 1685, "symmetry": "Bu (⊥ b)", "relative_intensity": 0, "raman_active": false, "kinetic_energy": "H 95%", "motion": "bends H₂O groups"}, {"frequency_cm-1": 1692, "symmetry": "Bg", "relative_intensity": null, "raman_active": true, "kinetic_energy": "H 95%", "motion": "bends H₂O groups"}, {"frequency_cm-1": 1692, "symmetry": "Ag", "relative_intensity": null, "raman_active": true, "kinetic_energy": "H 95%", "motion": "bends H₂O groups"}, {"frequency_cm-1": 2691, "symmetry": "Ag", "relative_intensity": null, "raman_active": true, "kinetic_energy": "H 92%", "motion": "stretches O–H"}, {"frequency_cm-1": 2691, "symmetry": "Bu (⊥ b)", "relative_intensity": 100, "raman_active": false, "kinetic_energy": "H 92%", "motion": "stretches O–H"}, {"frequency_cm-1": 2757, "symmetry": "Au (∥ b)", "relative_intensity": 46, "raman_active": false, "kinetic_energy": "H 93%", "motion": "stretches O–H"}, {"frequency_cm-1": 2777, "symmetry": "Bg", "relative_intensity": null, "raman_active": true, "kinetic_energy": "H 93%", "motion": "stretches O–H"}, {"frequency_cm-1": 3299, "symmetry": "Bg", "relative_intensity": null, "raman_active": true, "kinetic_energy": "H 95%", "motion": "stretches O–H"}, {"frequency_cm-1": 3299, "symmetry": "Ag", "relative_intensity": null, "raman_active": true, "kinetic_energy": "H 95%", "motion": "stretches O–H"}, {"frequency_cm-1": 3302, "symmetry": "Au (∥ b)", "relative_intensity": 12, "raman_active": false, "kinetic_energy": "H 94%", "motion": "stretches O–H"}, {"frequency_cm-1": 3304, "symmetry": "Bu (⊥ b)", "relative_intensity": 52, "raman_active": false, "kinetic_energy": "H 93%", "motion": "stretches O–H"}, {"frequency_cm-1": 3308, "symmetry": "Au (∥ b)", "relative_intensity": 29, "raman_active": false, "kinetic_energy": "H 95%", "motion": "stretches O–H"}, {"frequency_cm-1": 3311, "symmetry": "Bg", "relative_intensity": null, "raman_active": true, "kinetic_energy": "H 93%", "motion": "stretches O–H"}, {"frequency_cm-1": 3311, "symmetry": "Ag", "relative_intensity": null, "raman_active": true, "kinetic_energy": "H 93%", "motion": "stretches O–H"}, {"frequency_cm-1": 3324, "symmetry": "Bu (⊥ b)", "relative_intensity": 10, "raman_active": false, "kinetic_energy": "H 96%", "motion": "stretches O–H symmetrically"}, {"frequency_cm-1": 3345, "symmetry": "Au (∥ b)", "relative_intensity": 6, "raman_active": false, "kinetic_energy": "H 94%", "motion": "stretches O–H"}, {"frequency_cm-1": 3349, "symmetry": "Bu (⊥ b)", "relative_intensity": 67, "raman_active": false, "kinetic_energy": "H 95%", "motion": "stretches O–H"}, {"frequency_cm-1": 3351, "symmetry": "Bg", "relative_intensity": null, "raman_active": true, "kinetic_energy": "H 95%", "motion": "stretches O–H"}, {"frequency_cm-1": 3351, "symmetry": "Ag", "relative_intensity": null, "raman_active": true, "kinetic_energy": "H 95%", "motion": "stretches O–H"}, {"frequency_cm-1": 3381, "symmetry": "Bg", "relative_intensity": null, "raman_active": true, "kinetic_energy": "H 93%", "motion": "stretches O–H"}, {"frequency_cm-1": 3381, "symmetry": "Ag", "relative_intensity": null, "raman_active": true, "kinetic_energy": "H 93%", "motion": "stretches O–H"}, {"frequency_cm-1": 3409, "symmetry": "Au (∥ b)", "relative_intensity": 30, "raman_active": false, "kinetic_energy": "H 92%", "motion": "stretches O–H antisymmetrically"}, {"frequency_cm-1": 3423, "symmetry": "Bu (⊥ b)", "relative_intensity": 2, "raman_active": false, "kinetic_energy": "H 92%", "motion": "stretches O–H antisymmetrically"}]}, "structure": {"cell": {"a": 7.787, "b": 14.315, "c": 8.196, "beta": 118.1}, "sites": [["Cs", "4e", 0.2409, 0.2322, 0.2448], ["Cs", "4e", 0.2491, 0.5803, 0.7528], ["H", "4e", 0.1481, 0.0791, 0.454], ["H", "4e", 0.1829, 0.0264, 0.8792], ["H", "4e", 0.2758, 0.7359, 0.4866], ["H", "4e", 0.3212, 0.0287, 0.6223], ["H", "4e", 0.3544, 0.0772, 0.0488], ["As", "4e", 0.2463, 0.6405, 0.2398], ["O", "4e", 0.0744, 0.5763, 0.2558], ["O", "4e", 0.1481, 0.7174, 0.0647], ["O", "4e", 0.2167, 0.0831, 0.9562], ["O", "4e", 0.2856, 0.0861, 0.5472], ["O", "4e", 0.3672, 0.7058, 0.4452], ["O", "4e", 0.4247, 0.5768, 0.2355]], "relaxed_in": "r²SCAN", "starting_structure": "a measured one from the Crystallography Open Database"}, "ground_state": {"method": "r²SCAN", "program": "dft", "energy_above_hull_meV_per_atom": 0, "magnetic_order": "none"}, "notes_on_the_results": {"notes": ["The Born charges, as means over directions and each element's atoms, are 1.34 for Cs, 0.64 for H, 3.12 for As and −1.50 for O. A line's dipole needn't follow from the mean Born charges, since their principal values run from 0.12 to 1.98 for H and from −2.59 to −0.92 for O.", "A proton lies in a short hydrogen bond, which harmonic vibrations describe poorly."]}, "run_times": {"this_property": ["r²SCAN DFPT Γ-point phonons, permittivity and Born charges with their ground state (56 atoms, 20 k-points, further k-points of its own for the field's response): 4.0 min on 16 vCPUs (Intel Xeon)."]}}